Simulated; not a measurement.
{"formula": "Rb2GdTbS4", "space_group": "P-3m1", "property": "magnetic ground state among collinear orders", "method": {"name": "r²SCAN+rVV10", "program": "our DFT code", "known_error": "On compounds whose moments are Gd's in our tests, it told rightly whether a magnet has a net moment or is an antiferromagnet in 74 of 88, and gave a net moment to 14 of the 68 antiferromagnets. Its competing phases and elements may have used any of our builds. Put on one zero, their energies agreed within 0.13 meV per atom in nine of ten, but about one magnetic run in fifty ended in another state."}, "notes": ["The moments are spins alone, and a site's is that within a sphere whose radius is about 0.4 of its atom's shortest bond.", "Tb is calculated as trivalent, with its 4f electrons held in the core, so their moment and levels are left out. Its PAW file is pslibrary's, regenerated with an added f projector that was set by agreement with VASP.", "The gap in r²SCAN+rVV10 is usually too narrow, but the 4f levels that are left out, above all Pr's and Tb's, can really lie inside a wide gap, and make the real one narrower still.", "The nearest spins form triangles, whose three spins can't all be opposed. So a non-collinear order, which this search leaves out, may be lower."], "caution": "Some of these results are doubtful; see the notes after them.", "values": {"magnetic_order_without_the_4f_moments_of_Tb": "antiferromagnetic", "kind_of_order_is_decided_in_this_method": true, "net_moment_without_the_4f_moments_of_Tb_μB_per_formula_unit": 0.0, "site_moments_without_the_4f_moments_of_Tb_μB": {"Gd": [6.97, -6.97]}, "list_of_orders": [{"order": "the ground state's order (spins opposed in 2/3 of the Gd–Gd pairs at 4.07 Å, 2/3 at 7.05 Å and none at 15.25 Å)", "energy_meV_per_magnetic_atom": -2.0}, {"order": "spins opposed in 2/3 of the Gd–Gd pairs at 4.07 Å, 2/3 at 7.05 Å and all at 15.25 Å", "energy_meV_per_magnetic_atom": -2.0}, {"order": "spins opposed in 2/3 of the Gd–Gd pairs at 4.07 Å, 1/3 at 7.05 Å and all at 15.25 Å", "energy_meV_per_magnetic_atom": -1.9}, {"order": "spins opposed in none of the Gd–Gd pairs at 4.07 Å, none at 7.05 Å and all at 15.25 Å", "energy_meV_per_magnetic_atom": 0.0}, {"order": "parallel spins", "energy_meV_per_magnetic_atom": 0}]}, "structure": {"cell": {"a": 4.069, "c": 15.245}, "sites": [["Rb", "2d", "1/3", "2/3", 0.2506], ["Gd", "1a", 0, 0, 0], ["Tb", "1b", 0, 0, 0.5], ["S", "2d", "1/3", "2/3", 0.5969], ["S", "2d", "1/3", "2/3", 0.9018]], "relaxed_in": "r²SCAN+rVV10", "starting_structure": "a calculated one from the Open Quantum Materials Database"}, "ground_state": {"method": "r²SCAN+rVV10", "program": "our DFT code", "energy_above_hull_meV_per_atom": 1}, "notes_on_the_results": {"notes": ["By their coarse meshes of k-points, the list's energies can be several meV off.", "Spins are opposed in 2/3 of the Gd–Gd pairs at 4.07 Å. The spins form alternating (100) layers, 3.5 Å apart.", "This is the lowest state found from five collinear starts. The list's distances and energies, per Gd, are from rougher runs with fewer k-points, on the structure relaxed from parallel spins. With the full k-points, and relaxed only where that promised a gain, this state lies 1.9 meV per Gd below parallel spins. Relaxing this order promised next to no gain, so its structure is the one to which the parallel start relaxed."]}}